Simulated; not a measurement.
{"formula": "La5ScMg4", "space_group": "P4/mmm", "property": "magnetic ground state among collinear orders", "method": {"name": "r²SCAN", "program": "dft", "known_error": "On metals with no moment on V to Ni or in an f shell in our tests, it told rightly whether a magnet has a net moment or is an antiferromagnet in 4 of 7, gave moments to 7 of 18 that have no magnetic order, and made weak magnets' moments several times too large. Its competing phases and elements may have used any of our builds. Put on one zero, their energies agreed within 0.13 meV per atom in nine of ten, but about one magnetic run in fifty ended in another state."}, "notes": ["The moments are spins alone, and a site's is that within a sphere whose radius is about 0.4 of its atom's shortest bond.", "A label such as La1 counts that element's sites, in the structure's order.", "The polarisation is averaged over about 0.1 eV."], "caution": "Some of these results are doubtful; see the notes after them.", "values": {"magnetic_order": "ferrimagnetic", "kind_of_order_is_decided_in_this_method": false, "net_moment_μB_per_formula_unit": 0.14, "magnetisation_T": 0.005, "site_moments_μB": {"La1": 0.11, "La2": -0.11, "La3": 0.06, "Sc": 0.09}, "spin_polarisation_at_fermi_level_percent": 14, "list_of_orders": [{"order": "weak moments", "energy_meV_per_magnetic_atom": 0}, {"order": "no moments", "energy_meV_per_magnetic_atom": 2.1}]}, "structure": {"cell": {"a": 3.951, "c": 20.218}, "sites": [["La", "1a", 0, 0, 0], ["La", "2g", 0, 0, 0.1997], ["La", "2g", 0, 0, 0.3981], ["Sc", "1d", 0.5, 0.5, 0.5], ["Mg", "2h", 0.5, 0.5, 0.0993], ["Mg", "2h", 0.5, 0.5, 0.3004]], "relaxed_in": "r²SCAN", "starting_structure": "a calculated one from the Alexandria database"}, "ground_state": {"method": "r²SCAN", "program": "dft", "energy_above_hull_meV_per_atom": 26}, "notes_on_the_results": {"notes": ["By their coarse meshes of k-points, the list's energies can be several meV off.", "The magnetic order is undecided, since the lowest states are too close to rank with confidence. The values are for one of them. Spins are parallel out to 3.95 Å, and opposed in all of the La2–La3 pairs at 4.01 Å and in all of the La1–La2 pairs at 4.04 Å. DFT often gives a metal weak moments that the real one lacks, so this one's may not be real.", "This is the lowest state found from seven collinear starts. The list's distances and energies, per La or Sc atom, are from rougher runs with fewer k-points, on the structure relaxed from parallel spins. With the full k-points, and relaxed only where that promised a gain, the best other state whose large spins aren't parallel, which has no moments, lies 2.0 meV per La or Sc atom higher."]}}